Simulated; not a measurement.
{"formula": "CeSbTe", "space_group": "P4/nmm", "property": "electric field gradients and quadrupole couplings", "method": {"name": "r²SCAN+rVV10", "program": "dft", "known_error": "In our tests on 74 crystals, none a known magnet or with a U, 83 quadrupole couplings lay typically 10% from the measured ones, but small ones can be far off, and in four salts with nearly degenerate d orbitals Fe's Mössbauer splittings were mostly 1.6 to 3 times too large."}, "notes": ["The gradients are for atoms at rest. Vzz is the tensor's principal value of largest size. A coupling is the size of eQVzz/h, for the isotope's tabulated quadrupole moment Q (Stone, IAEA, INDC(NDS)-0833, 2021).", "Spin–orbit coupling is left out, which can move the gradients at and beside Ce, Sb and Te. In our tests it moved some heavy elements' by next to nothing, and Bi's in Bi₂Se₃ by over half.", "The gradients are those of the magnetic state, whose order, uneven filling of the orbitals or slight distortion can give a site a gradient or an asymmetry that the structure's symmetry forbids. Where it makes a site's atoms differ, the largest is given. An NQR line leaves out the hyperfine field of that order, which would split it.", "The remaining notes are on the crystal's structure and ground state.", "r²SCAN leaves the 4f electron of trivalent Ce at the Fermi level, which can make an insulator a metal. A partly filled 4f shell has several states in r²SCAN, and a calculation can end in one that is up to 0.1 eV per atom above the lowest.", "r²SCAN+rVV10 can give a metal moments that are too large, or that the real one lacks, and can choose the wrong order."], "caution": "Some of these results are doubtful; see the notes after them.", "values": {"sites": {"Ce": {"Vzz_1e21_V_per_m2": null}, "Sb": {"Vzz_1e21_V_per_m2": -42.9, "asymmetry": 0.0, "Vzz_axis": "along c", "isotope": "121Sb", "quadrupole_coupling_size_MHz": 563, "highest_NQR_line_MHz": 169}, "Te": {"Vzz_1e21_V_per_m2": -3.31, "asymmetry": 0.02}}}, "structure": {"origin_choice": 2, "cell": {"a": 4.364, "c": 9.408}, "sites": [["Ce", "2c", 0.25, 0.25, 0.2759], ["Sb", "2a", 0.75, 0.25, 0], ["Te", "2c", 0.25, 0.25, 0.6285]], "relaxed_in": "r²SCAN+rVV10", "starting_structure": "a calculated one from the Materials Project"}, "ground_state": {"method": "r²SCAN+rVV10", "program": "dft", "energy_above_hull_meV_per_atom": 0, "magnetic_order": "antiferromagnetic", "kind_of_order_is_decided_in_this_method": false}, "notes_on_the_results": {"notes": ["In 10²¹ V/m², Vzz comes out as +0.91 (asymmetry 0.12) at Ce. That isn't given as a value, since the f shell may be partly filled, and this calculation can't be relied on for which of its orbitals are filled.", "By Löwdin's projections, Sb's p orbital along the axis of Vzz holds 1.39 electrons, and the two across it 0.99 each on average. These counts move charge from anions to cations, so they compare only between sites with like neighbours, and to about 0.03 electron. In our tests such counts followed large changes of a gradient, but not always those of about 10%.", "At Te, a coarser mesh of k-points may change the gradient by up to a quarter, or by 0.04 × 10²¹ V/m² where it is small.", "The remaining notes are on the crystal's structure and ground state.", "The magnetic order is undecided, since the states that were compared may fill their orbitals differently."]}, "run_times": {"this_property": ["r²SCAN+rVV10 single point with electric field gradients, 2 runs (12 atoms, spin-polarised): 44 s (240 k-points) and 80 s (512 k-points) on 16 vCPUs (AMD EPYC).", "r²SCAN+rVV10 single point (12 atoms, 240 k-points, spin-polarised): 67 s on 16 vCPUs (AMD EPYC).", "Together these used 51 vCPU-minutes."]}}